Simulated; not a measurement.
{"formula": "Sb2TeS5", "space_group": "Cmcm", "property": "shifts of the vibrations at Γ with pressure", "method": {"name": "harmonic modes at Γ, from force constants by displacements in r²SCAN+rVV10, in cells with 2% less and more volume, with the shape and atoms relaxed", "program": "The DFT code, with our own scripts for the modes and their slopes", "known_error": "In our tests on 14 insulators without moments, half of 62 measured slopes, all under 10 cm⁻¹ per GPa, were met within 0.4, and nine in ten within 1.1."}, "notes": ["A Grüneisen parameter is −d ln ν/d ln V, and a slope is that times the frequency over the bulk modulus, both at zero pressure and 0 K.", "A line whose frequency is imaginary or zero is given no shift.", "Under 50 cm⁻¹ neither a Grüneisen parameter nor a slope counts as a value, since a small error in the forces can change them much.", "In our tests, two codes' Grüneisen parameters differed by up to 0.15 for lines above 170 cm⁻¹, and mostly by up to 0.4 for those from 90 to 150, and none under 90 was compared. For a line near 90 cm⁻¹ that pressure softens fast, they were −5.9 and −4.4.", "Polar modes are taken at their transverse frequencies.", "A negative frequency is an imaginary one.", "Wavevectors q are in the reciprocal axes of the conventional cell. After ≡ comes the shortest equivalent one.", "The values leave out spin–orbit coupling.", "The remaining notes are on the crystal's structure and ground state.", "Without spin–orbit coupling, a narrow gap in r²SCAN+rVV10 of a compound of Sb, Te, Hg or Tl can be too wide as well as too narrow."], "caution": "Some of these results are doubtful; see the notes after them.", "structure": {"cell": {"a": 5.376, "b": 14.383, "c": 12.362}, "sites": [["Sb", "8f", 0, 0.1677, 0.0648], ["Te", "4c", 0, 0.8305, 0.25], ["S", "4c", 0, 0.289, 0.25], ["S", "8f", 0, 0.0589, 0.609], ["S", "8f", 0, 0.3082, 0.5488]], "relaxed_in": "r²SCAN+rVV10", "starting_structure": "a calculated one from the Alexandria database"}, "values": {"highest_mode_slope_cm-1_per_GPa": null, "highest_mode_gruneisen_parameter": null, "least_gruneisen_parameter_of_modes_from_50_cm-1": null, "modes": [{"frequency_cm-1": -195, "symmetry": "B3u", "allowed_in": "infrared", "gruneisen_parameter": null, "slope_cm-1_per_GPa": null, "kinetic_energy_and_motion": "S 77%, Te 22%; stretches Te–S"}, {"frequency_cm-1": -194, "symmetry": "B1g", "allowed_in": "Raman", "gruneisen_parameter": null, "slope_cm-1_per_GPa": null, "kinetic_energy_and_motion": "S 75%, Te 24%; stretches Te–S"}, {"frequency_cm-1": -107, "symmetry": "Au", "allowed_in": "neither Raman nor infrared", "gruneisen_parameter": null, "slope_cm-1_per_GPa": null, "kinetic_energy_and_motion": "S 81%, Sb 19%; stretches Sb–S"}, {"frequency_cm-1": -104, "symmetry": "B3u", "allowed_in": "infrared", "gruneisen_parameter": null, "slope_cm-1_per_GPa": null, "kinetic_energy_and_motion": "S 82%, Sb 17%; stretches Sb–S"}, {"frequency_cm-1": -31, "symmetry": "B1u", "allowed_in": "infrared", "gruneisen_parameter": null, "slope_cm-1_per_GPa": null, "kinetic_energy_and_motion": "Sb 79%, S 21%; stretches Sb–S"}, {"frequency_cm-1": 8, "symmetry": "B3g", "allowed_in": "Raman", "gruneisen_parameter": null, "slope_cm-1_per_GPa": null, "kinetic_energy_and_motion": "Sb 75%, Te 21%"}, {"frequency_cm-1": 38, "symmetry": "Au", "allowed_in": "neither Raman nor infrared", "gruneisen_parameter": null, "slope_cm-1_per_GPa": null, "kinetic_energy_and_motion": "Sb 79%, S 21%"}, {"frequency_cm-1": 40, "symmetry": "B2g", "allowed_in": "Raman", "gruneisen_parameter": null, "slope_cm-1_per_GPa": null, "kinetic_energy_and_motion": "Sb 91%"}, {"frequency_cm-1": 41, "symmetry": "B1g", "allowed_in": "Raman", "gruneisen_parameter": null, "slope_cm-1_per_GPa": null, "kinetic_energy_and_motion": "Sb 70%, Te 24%"}, {"frequency_cm-1": 54, "symmetry": "Ag", "allowed_in": "Raman", "gruneisen_parameter": null, "slope_cm-1_per_GPa": null, "kinetic_energy_and_motion": "Te 45%, Sb 43%"}, {"frequency_cm-1": 59, "symmetry": "B1g", "allowed_in": "Raman", "gruneisen_parameter": null, "slope_cm-1_per_GPa": null, "kinetic_energy_and_motion": "S 47%, Te 29%, Sb 24%"}, {"frequency_cm-1": 66, "symmetry": "B3u", "allowed_in": "infrared", "gruneisen_parameter": null, "slope_cm-1_per_GPa": null, "kinetic_energy_and_motion": "Sb 36%, S 34%, Te 30%"}, {"frequency_cm-1": 67, "symmetry": "B1u", "allowed_in": "infrared", "gruneisen_parameter": null, "slope_cm-1_per_GPa": null, "kinetic_energy_and_motion": "S 61%, Sb 39%"}, {"frequency_cm-1": 74, "symmetry": "B2u", "allowed_in": "infrared", "gruneisen_parameter": null, "slope_cm-1_per_GPa": null, "kinetic_energy_and_motion": "Sb 58%, S 26%, Te 15%"}, {"frequency_cm-1": 81, "symmetry": "B2u", "allowed_in": "infrared", "gruneisen_parameter": null, "slope_cm-1_per_GPa": null, "kinetic_energy_and_motion": "Sb 49%, Te 39%"}, {"frequency_cm-1": 87, "symmetry": "B3g", "allowed_in": "Raman", "gruneisen_parameter": null, "slope_cm-1_per_GPa": null, "kinetic_energy_and_motion": "Sb 74%, S 22%"}, {"frequency_cm-1": 88, "symmetry": "Ag", "allowed_in": "Raman", "gruneisen_parameter": null, "slope_cm-1_per_GPa": null, "kinetic_energy_and_motion": "Sb 54%, S 32%"}, {"frequency_cm-1": 89, "symmetry": "B2g", "allowed_in": "Raman", "gruneisen_parameter": null, "slope_cm-1_per_GPa": null, "kinetic_energy_and_motion": "S 91%"}, {"frequency_cm-1": 95, "symmetry": "Au", "allowed_in": "neither Raman nor infrared", "gruneisen_parameter": null, "slope_cm-1_per_GPa": null, "kinetic_energy_and_motion": "S 98%"}, {"frequency_cm-1": 98, "symmetry": "Ag", "allowed_in": "Raman", "gruneisen_parameter": null, "slope_cm-1_per_GPa": null, "kinetic_energy_and_motion": "Sb 68%, S 22%"}, {"frequency_cm-1": 99, "symmetry": "B1g", "allowed_in": "Raman", "gruneisen_parameter": null, "slope_cm-1_per_GPa": null, "kinetic_energy_and_motion": "S 72%, Te 22%"}, {"frequency_cm-1": 107, "symmetry": "B3u", "allowed_in": "infrared", "gruneisen_parameter": null, "slope_cm-1_per_GPa": null, "kinetic_energy_and_motion": "S 77%, Te 23%"}, {"frequency_cm-1": 113, "symmetry": "B3g", "allowed_in": "Raman", "gruneisen_parameter": null, "slope_cm-1_per_GPa": null, "kinetic_energy_and_motion": "S 87%"}, {"frequency_cm-1": 120, "symmetry": "B1u", "allowed_in": "infrared", "gruneisen_parameter": null, "slope_cm-1_per_GPa": null, "kinetic_energy_and_motion": "Te 54%, S 35%"}, {"frequency_cm-1": 124, "symmetry": "B3g", "allowed_in": "Raman", "gruneisen_parameter": null, "slope_cm-1_per_GPa": null, "kinetic_energy_and_motion": "S 39%, Te 39%, Sb 21%"}, {"frequency_cm-1": 133, "symmetry": "Ag", "allowed_in": "Raman", "gruneisen_parameter": null, "slope_cm-1_per_GPa": null, "kinetic_energy_and_motion": "S 84%"}, {"frequency_cm-1": 144, "symmetry": "B2u", "allowed_in": "infrared", "gruneisen_parameter": null, "slope_cm-1_per_GPa": null, "kinetic_energy_and_motion": "S 95%"}, {"frequency_cm-1": 160, "symmetry": "B3g", "allowed_in": "Raman", "gruneisen_parameter": null, "slope_cm-1_per_GPa": null, "kinetic_energy_and_motion": "S 83%; stretches Sb–S"}, {"frequency_cm-1": 162, "symmetry": "Ag", "allowed_in": "Raman", "gruneisen_parameter": null, "slope_cm-1_per_GPa": null, "kinetic_energy_and_motion": "S 87%; stretches Sb–S"}, {"frequency_cm-1": 168, "symmetry": "B1u", "allowed_in": "infrared", "gruneisen_parameter": null, "slope_cm-1_per_GPa": null, "kinetic_energy_and_motion": "S 93%"}, {"frequency_cm-1": 190, "symmetry": "B2u", "allowed_in": "infrared", "gruneisen_parameter": null, "slope_cm-1_per_GPa": null, "kinetic_energy_and_motion": "S 84%"}, {"frequency_cm-1": 201, "symmetry": "B1u", "allowed_in": "infrared", "gruneisen_parameter": null, "slope_cm-1_per_GPa": null, "kinetic_energy_and_motion": "S 95%; stretches Sb–S"}, {"frequency_cm-1": 208, "symmetry": "B3g", "allowed_in": "Raman", "gruneisen_parameter": null, "slope_cm-1_per_GPa": null, "kinetic_energy_and_motion": "S 98%; stretches Sb–S"}, {"frequency_cm-1": 245, "symmetry": "Ag", "allowed_in": "Raman", "gruneisen_parameter": null, "slope_cm-1_per_GPa": null, "kinetic_energy_and_motion": "S 93%; stretches Sb–S"}, {"frequency_cm-1": 246, "symmetry": "B2u", "allowed_in": "infrared", "gruneisen_parameter": null, "slope_cm-1_per_GPa": null, "kinetic_energy_and_motion": "S 87%; stretches Sb–S"}, {"frequency_cm-1": 252, "symmetry": "B2g", "allowed_in": "Raman", "gruneisen_parameter": null, "slope_cm-1_per_GPa": null, "kinetic_energy_and_motion": "S 100%; stretches Sb–S"}, {"frequency_cm-1": 252, "symmetry": "B1g", "allowed_in": "Raman", "gruneisen_parameter": null, "slope_cm-1_per_GPa": null, "kinetic_energy_and_motion": "S 100%; stretches Sb–S"}, {"frequency_cm-1": 306, "symmetry": "Ag", "allowed_in": "Raman", "gruneisen_parameter": null, "slope_cm-1_per_GPa": null, "kinetic_energy_and_motion": "S 86%; stretches Sb–S"}, {"frequency_cm-1": 310, "symmetry": "B3g", "allowed_in": "Raman", "gruneisen_parameter": null, "slope_cm-1_per_GPa": null, "kinetic_energy_and_motion": "S 85%; stretches Sb–S"}, {"frequency_cm-1": 313, "symmetry": "B1u", "allowed_in": "infrared", "gruneisen_parameter": null, "slope_cm-1_per_GPa": null, "kinetic_energy_and_motion": "S 81%, Sb 18%; stretches Sb–S"}, {"frequency_cm-1": 317, "symmetry": "B2u", "allowed_in": "infrared", "gruneisen_parameter": null, "slope_cm-1_per_GPa": null, "kinetic_energy_and_motion": "S 82%, Sb 17%; stretches Sb–S"}, {"frequency_cm-1": 332, "symmetry": "B1u", "allowed_in": "infrared", "gruneisen_parameter": null, "slope_cm-1_per_GPa": null, "kinetic_energy_and_motion": "S 84%; stretches Te–S"}, {"frequency_cm-1": 354, "symmetry": "B3g", "allowed_in": "Raman", "gruneisen_parameter": null, "slope_cm-1_per_GPa": null, "kinetic_energy_and_motion": "S 82%, Te 17%; stretches Te–S"}, {"frequency_cm-1": 359, "symmetry": "Ag", "allowed_in": "Raman", "gruneisen_parameter": null, "slope_cm-1_per_GPa": null, "kinetic_energy_and_motion": "S 84%; stretches Te–S"}, {"frequency_cm-1": 367, "symmetry": "B2u", "allowed_in": "infrared", "gruneisen_parameter": null, "slope_cm-1_per_GPa": null, "kinetic_energy_and_motion": "S 83%, Te 15%; stretches Te–S"}], "bulk_modulus_GPa": 21, "percent_change_of_axes_for_1_percent_of_volume": {"a": 0.07, "b": 0.8, "c": 0.13}}, "ground_state": {"method": "r²SCAN+rVV10", "program": "dft", "energy_above_hull_meV_per_atom": 120, "magnetic_order": "none"}, "notes_on_the_results": {"notes": ["The line at 8 cm⁻¹ would turn imaginary within the range of volume, so its slope holds only close to the relaxed crystal.", "An imaginary frequency means that in r²SCAN+rVV10 the crystal would distort along that vibration. Moving the atoms along the vibration at 195i cm⁻¹ would lower the space group to Ama2.", "No shift counts as a value, since the structure is unstable as calculated.", "Its harmonic spectrum, by frozen waves, has a mode of 203i cm⁻¹ at the zone-boundary point q = (1, 0, 0) ≡ (0, 1, 0), so the crystal may distort at 0 K, and all of this is for the undistorted structure."]}, "run_times": {"this_property": ["r²SCAN+rVV10 relaxation in a fixed cell, 8 runs (16 atoms, 80 k-points): from 17 s (4 steps) to 35 s (7 steps) on 16 vCPUs (AMD EPYC), summing to 3.3 min.", "r²SCAN+rVV10 finite-difference Γ-point phonons with their ground state, 3 runs (16 atoms, 80 k-points): 1.8 to 6.8 min each on 16 vCPUs, summing to 11 min.", "Together these used 3.7 vCPU-hours."]}}